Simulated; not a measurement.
{"series": "Films of MgAg3 (space group Pm-3m) with diffuse faces", "what_changes": "the face and the current's direction", "about": "These values are gathered from the members' own records, and the series may have further members that aren't given here. A pair of members is compared in the methods that have both. The methods disagree on it if two put it in opposite orders, each by more than any stated margin, and it's otherwise too close to tell if one is within that margin. Signs are counted likewise. A percentage is null where the mean size is within the margin. Agreement between methods doesn't show that they're right.", "quantities": [{"quantity": "the resistivity at 10 nm and 295 K, in µΩ cm", "methods_and_checks": ["Plane-wave PAW DFT, on perfect crystals, each at its functional's own 0 K lattice. Each film or square line is a flawless single crystal at 295 K, with the bulk's bands, and with walls that are assumed to scatter every electron diffusely. Grain boundaries, liners, surface states and confinement are left out, so the narrowest widths only show that model's limit. It's solved in the relaxation-time approximation, in which each state takes the transport time of the nearest patch of the Fermi surface in the bulk's full Boltzmann solution for scattering by phonons. A mean is over 192 evenly spread orientations, as for long grains in series. This model passed its lab check on elemental metals' films. With diffuse faces the main method differed from 16 measured rises in resistivity of thin single-crystal films, of 6 elemental metals and nearly all from one laboratory, by 39% on average (12 too low), where our limit for passing is 50%, and gave about half of the one magnet's. It differed from 12 less certain values by a factor of 1.5 on average. An earlier study of this model missed a stricter limit on more films. Lines are unchecked. No compound has a firm check. The indices count a conventional cell whose a, b and c are 4.12, 4.12 and 4.12 Å."], "members": [{"member": "(001), with the current along [100]", "r²SCAN": 5.97, "PBEsol": 5.9, "RPBE": 6.49, "r²SCAN with spin–orbit coupling": 6.04}, {"member": "(001), with the current at right angles to [100]", "r²SCAN": 5.97, "PBEsol": 5.9, "RPBE": 6.49, "r²SCAN with spin–orbit coupling": 6.04}, {"member": "(110), with the current along [001]", "r²SCAN": 7.62, "PBEsol": 7.55, "RPBE": 7.98, "r²SCAN with spin–orbit coupling": 7.69}, {"member": "(110), with the current at right angles to [001]", "r²SCAN": 8.19, "PBEsol": 8.17, "RPBE": 8.63, "r²SCAN with spin–orbit coupling": 8.3}, {"member": "(111), with the current along [10-1]", "r²SCAN": 6.94, "PBEsol": 6.93, "RPBE": 7.35, "r²SCAN with spin–orbit coupling": 7.05}, {"member": "(111), with the current at right angles to [10-1]", "r²SCAN": 6.94, "PBEsol": 6.93, "RPBE": 7.35, "r²SCAN with spin–orbit coupling": 7.05}], "agreement": {"margin": 0.07, "all methods": {"on_each_member's_sign": {"agree": 6, "disagree": 0}, "on_each_pair's_order": {"agree": 13, "disagree": 0, "too_close_to_tell": 2}}, "PBEsol against r²SCAN": {"on_each_member's_sign": {"agree": 6, "disagree": 0}, "on_each_pair's_order": {"agree": 13, "disagree": 0, "too_close_to_tell": 2}, "mean_difference": -0.0417, "mean_absolute_difference_as_percent_of_the_mean_size": 0.6, "mean_absolute_difference_in_changes_between_members_as_percent_of_their_mean_size": 3.3}, "RPBE against r²SCAN": {"on_each_member's_sign": {"agree": 6, "disagree": 0}, "on_each_pair's_order": {"agree": 13, "disagree": 0, "too_close_to_tell": 2}, "mean_difference": 0.443, "mean_absolute_difference_as_percent_of_the_mean_size": 6.4, "mean_absolute_difference_in_changes_between_members_as_percent_of_their_mean_size": 7.2}, "r²SCAN with spin–orbit coupling against r²SCAN": {"on_each_member's_sign": {"agree": 6, "disagree": 0}, "on_each_pair's_order": {"agree": 13, "disagree": 0, "too_close_to_tell": 2}, "mean_difference": 0.09, "mean_absolute_difference_as_percent_of_the_mean_size": 1.3, "mean_absolute_difference_in_changes_between_members_as_percent_of_their_mean_size": 2.2}}}]}